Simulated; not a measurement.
{"formula": "Al2O3", "space_group": "R-3c", "property": "the gap in a hybrid that is tuned to an exact condition in this crystal", "method": {"name": "an optimally tuned hybrid, starting from the crystal as relaxed in r²SCAN", "program": "Our DFT code; Quantum ESPRESSO 7.5 and the patched development version 8.0dev_s227 for the tuning; Wannier90 4.0.3", "run_in": "an optimally tuned hybrid", "in_general": "It is a PBE-based variant of Wing et al.'s hybrid (arXiv:2012.03278). Exact exchange has a share 1/ε∞ at long range. At short range it is tuned until removing an electron from a valence Wannier function costs its level's depth. Elements beyond Ni bring spin–orbit coupling. On 16 simple solids' measured cells, ours missed measured gaps by 0.13 eV on average, 0.4 at worst, allowing for omitted zero-point motion. Quantum ESPRESSO gives the energies, Wannier90 the function, pydefect the images' term and our DFT code the bands. Our own scripts find the share and the function's level and spread, and take spin–orbit coupling and off-mesh edges from a simpler hybrid.", "caveats": ["With r²SCAN's permittivity in place of a hybrid's, this version's gaps lay 0.1 eV under the published method's on average in 16 solids, and 0.3 eV under at most."]}, "notes": ["The crystal as relaxed in r²SCAN was calculated, with no atom moved, in a hybrid based on PBE whose share of exact exchange changes smoothly with the distance between electrons, from one value to another, and is half-way at 1.3 Å. That distance, set by a range parameter of 0.2 per bohr, is held fixed. Quantum ESPRESSO and Wannier90 tuned the share, and our DFT code gave the bands.", "The share at short range was tuned on a Wannier function of the topmost isolated valence bands (9 per formula unit), the one whose mean level was highest in a first trial. Its centre is at O, and its spread is 0.83 Å².", "This is the gap of a rigid lattice. Zero-point motion narrows MgO's by 0.5 eV and LiF's by 1.2 (Miglio et al., arXiv:2011.12765; Engel et al., arXiv:2205.04265)."], "values": {"band_gap_by_the_optimally_tuned_hybrid_in_eV": 9.85, "excess_of_the_least_direct_gap_over_the_band_gap_by_the_optimally_tuned_hybrid_in_eV": 0, "tuned_share_of_exact_exchange_at_short_range_in_%": 35.5, "spread_of_the_Wannier_function_that_it's_tuned_on_in_Å²": 0.83}, "structure": {"cell": {"a": 4.759, "c": 12.995}, "sites": [["Al", "12c", 0, 0, 0.1481], ["O", "18e", 0.3064, 0, 0.25]], "relaxed_in": "r²SCAN", "starting_structure": "a measured one from the Crystallography Open Database"}, "notes_on_the_results": {"notes": ["At long range the share is 32.7%, the inverse of the electronic permittivity, which by perturbation theory in r²SCAN is 3.06, the mean of the principal values 3.04, 3.07 and 3.07.", "In exact theory, taking an electron out of the highest filled level costs just that level's depth. A solid's bands are too spread out to show whether a hybrid obeys this, so it is asked of the function. In a cell of 60 atoms, with 0.85 eV added for the hole's periodic images, taking the electron out cost 0.12 eV more than the depth at a share of 33%, and 0.07 eV less than the depth at a share of 37%. A straight line through those gives the tuned share, 35.5%. An error of a tenth in the images' term would move that by 1.8 points.", "Band gap in the tuned hybrid, without spin–orbit coupling: 9.85 eV, direct, at Γ."]}, "run_times": {"this_calculation": ["Our DFT code, r²SCAN DFPT permittivity and Born charges with their ground state (10 atoms, 100 k-points, 144-point k-mesh for the field's response in a reduced basis): 3.5 min on 4 vCPUs (Intel Xeon).", "pydefect, image-charge correction: 2 s on 4 vCPUs (AMD EPYC).", "Our DFT code, PBE-based global hybrid single point with band energies (10 atoms, 4×4×4 k-mesh, bands at 1 k-point): 14 s on 16 vCPUs (Intel Xeon).", "Our DFT code, range-separated hybrid single point (10 atoms, 4×4×4 k-mesh): 15 s on 16 vCPUs (Intel Xeon)."]}}